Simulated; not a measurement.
{"formula": "YScGeSe", "space_group": "R3m", "property": "optical response and colour of a metal", "method": {"name": "r²SCAN", "program": "dft", "known_error": "In our tests on 21 metals, its reflectance near 633 nm missed the measured one by 4 percentage points in the median, but by 19 to 28 in copper, TiN and AuAl₂, and in an earlier test by 38 in VN."}, "notes": ["The spectrum is that of independent particles, without local fields or spin–orbit coupling. The free electrons' damping isn't calculated, but taken as 0.1 eV. The transitions between bands are smeared by 0.1 eV, and their lifetimes, which would smooth peaks and dips, are left out.", "A reflectance is a flat surface's at normal incidence, and the colour is that of its mirror reflection in daylight. They and ε are means over polarisations. The film is free-standing and has that mean ε, and the sunlight is AM1.5G. The sphere is far smaller than the wavelength, and a value for a range is a mean over photon energy.", "The lowest plasmon is taken as the first energy at which ε₁ rises through zero with an ε₂ under 2, or under 5 if that zero is sharp. The strongest peak of energy loss can lie far higher. Over 8 eV ε₁ often grazes zero, so the plasmon can be many eV wide, and another zero could have counted. Its energy hasn't been tested against measurement."], "values": {"unscreened_plasma_energy_of_free_electrons_eV": 2.19, "least_unscreened_plasma_energy_over_polarisations_eV": 2.03, "polarisation_of_plasmon_and_onset": "across c", "lowest_plasmon_eV": 16.25, "interband_onset_eV": null, "reflectance_percent": {"450 nm": 36, "550 nm": 36, "633 nm": 41, "650 nm": 42}, "permittivity_at_633_nm": {"ε1": 4.8, "ε2": 12}, "interband_ε2": {"0.5 eV": 11, "0.75 eV": 13, "1 eV": 13, "1.25 eV": 15, "1.5 eV": 14, "2 eV": 12, "3 eV": 9.7, "5 eV": 5.6}, "colour_CIELAB": {"L*": 67, "a*": 4, "b*": 1, "C*": 4}, "sunlight_absorbed_by_an_opaque_piece_percent": 59, "daylight_through_a_10_nm_film_percent": 39, "width_of_hyperbolic_range_eV": 0.0, "absorption_of_a_small_sphere_in_water_um2_per_um3": {"400 to 700 nm": 15, "700 to 1350 nm": 5.6}, "mean_interband_ε2_from_800_to_2500_nm": 14}, "structure": {"cell": {"a": 4.007, "c": 19.845}, "sites": [["Y", "3a", 0, 0, 0], ["Sc", "3a", 0, 0, 0.4903], ["Ge", "3a", 0, 0, 0.7505], ["Se", "3a", 0, 0, 0.2412]], "relaxed_in": "r²SCAN", "starting_structure": "a calculated one from the Alexandria database"}, "ground_state": {"method": "r²SCAN", "program": "dft", "energy_above_hull_meV_per_atom": 23, "magnetic_order": "none"}, "notes_on_the_results": {"notes": ["The free electrons' plasma energy is 2.19 eV (2.3 across c and 2.0 along c). The plasmon is given for light polarised across c, where the crystal conducts best. That polarisation's ε₁ first rises through zero at 0.40 eV, but with an ε₂ of 18 that is too damped to count as a plasmon. The lowest zero that is sharp, or has little loss, is the plasmon at 16.25 eV.", "Up to 8 eV, the mean ε₂ of the transitions between bands has local peaks of 15 at 1.3 eV and 8.8 at 5.8 eV. For light polarised across c, the ε₂ of the transitions between bands is already over 1 at 0.3 eV, the lowest energy that is looked at, so no onset is given. A clear window, in which it stays under 1 just above the plasmon, is looked for only where the plasmon lies under 5 eV.", "Between 0.5 and 5 eV, a small sphere of it in water absorbs with its most prominent peak at 4.80 eV, where its cross-section for each volume is 48 μm² per μm³ and ε is 1.5 + 5.8i for the polarisation that absorbs most. The sphere's plasmon needs ε₁ near −3.5 and a small ε₂.", "From 5.84 eV to 6.84 eV, ε₁ is negative for one polarisation and positive for another, and that is the widest of several such stretches. But to count as hyperbolic it has to be larger in size than ε₂ in both, and no such range is 0.05 eV wide. Within that stretch it comes nearest at 6.18 eV, where ε is −1.6 + 6.7i across c and 1.5 + 6.3i along c."]}, "run_times": {"this_property": ["r²SCAN single point with independent-particle optics (4 atoms, 864 k-points, 64 bands, k·p interpolation between the k-points): 32 s on 4 vCPUs (AMD EPYC)."]}}